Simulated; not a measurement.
{"formula": "MnRhCuSn", "space_group": "F-43m", "property": "magnetic ground state among collinear orders", "method": {"name": "r²SCAN", "program": "dft", "known_error": "On metals of V to Ni other than oxides and halides in our tests, it told rightly whether a magnet has a net moment or is an antiferromagnet in 82 of 96, made strong magnets' net moments 14% too large on average, and gave moments to 13 of 22 that have no magnetic order. Its competing phases and elements may have used any of our builds. Put on one zero, their energies agreed within 0.13 meV per atom in nine of ten, but about one magnetic run in fifty ended in another state."}, "notes": ["The moments are spins alone, and a site's is that within a sphere whose radius is about 0.4 of its atom's shortest bond.", "The values with spin–orbit coupling rest on a further run, with no atom moved and the spins started along c. All the others leave it out.", "Moments that are too large can reverse the polarisation's sign, as they do in iron.", "In our tests r²SCAN made most magnetic metals' net moments too large, a few by over half. A weak moment can be several times too large, and even a large one may not be real."], "caution": "Some of these results are doubtful; see the notes after them.", "values": {"magnetic_order": "ferromagnetic", "kind_of_order_is_decided_in_this_method": true, "net_moment_μB_per_formula_unit": 4.15, "magnetisation_T": 0.8, "site_moments_μB": {"Mn": 3.97, "Rh": 0.16, "Sn": -0.03}, "spin_polarisation_at_fermi_level_percent": -10, "with_spin_orbit": {"sizes_of_spin_moments_μB": {"Mn": 3.97, "Rh": 0.15}, "net_spin_moment_μB_per_formula_unit": 4.13}, "without_it_on_the_same_k_points": {"sizes_of_spin_moments_μB": {"Mn": 3.97, "Rh": 0.15}, "net_spin_moment_μB_per_formula_unit": 4.14}, "list_of_orders": [{"order": "parallel spins", "energy_meV_per_magnetic_atom": 0}, {"order": "spins opposed in half of the Mn–Mn pairs at 4.41 Å and all at 6.23 Å", "energy_meV_per_magnetic_atom": 22}, {"order": "spins opposed in 1/4 of the Mn–Mn pairs at 4.41 Å and half at 6.23 Å", "energy_meV_per_magnetic_atom": 25}, {"order": "spins opposed in 2/3 of the Mn–Mn pairs at 4.41 Å and none at 6.23 Å", "energy_meV_per_magnetic_atom": 34}]}, "structure": {"cell": {"a": 6.23}, "sites": [["Mn", "4a", 0, 0, 0], ["Rh", "4c", 0.25, 0.25, 0.25], ["Cu", "4d", 0.75, 0.75, 0.75], ["Sn", "4b", 0.5, 0.5, 0.5]], "relaxed_in": "r²SCAN", "starting_structure": "a calculated one from the Open Quantum Materials Database"}, "ground_state": {"method": "r²SCAN", "program": "dft", "energy_above_hull_meV_per_atom": 63}, "notes_on_the_results": {"notes": ["By their coarse meshes of k-points, the list's energies can be several meV off.", "The polarisation is averaged over about 0.1 eV, and is negative since it favours the minority spin.", "This is the lowest state found from five collinear starts. The list's distances and energies, per Mn, are from rougher runs with fewer k-points, on the structure relaxed from parallel spins. With the two compared states relaxed and with the full k-points, the best other state lies 24 meV per Mn higher. The list leaves out further states, from +41 up."]}}